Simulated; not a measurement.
{"formula": "LiSc2TaO6", "space_group": "R3", "property": "band gap", "method": {"name": "HSE06, without phonons or spin–orbit coupling, but for the values that name the coupling", "program": "dft"}, "notes": ["HSE06's band edges were sought on its k-mesh, at points where the ground state's bands lie at or near their edges, and where its own levels pointed to a narrower gap. So a place that symmetry doesn't fix is usually taken from those bands, and is only rough.", "The change that spin–orbit coupling makes to the gap is from HSE06 made self-consistent with it.", "Coordinates of k are in the reciprocal axes of the conventional cell."], "values": {"band_gap_eV": 5.95, "gap_type": "indirect", "valence_top_at": "near k = (0.47, 0.05, 0.36)", "conduction_bottom_at": "near k = (0.21, 0.26, 0)", "least_direct_gap_eV": 6.02, "least_direct_gap_at": "near k = (0.33, 0.17, 0.24)", "band_gap_with_spin_orbit_eV": 5.87, "least_direct_gap_with_spin_orbit_eV": 5.95}, "structure": {"cell": {"a": 5.278, "c": 14.335}, "sites": [["Li", "3a", 0, 0, 0], ["Sc", "3a", 0, 0, 0.2307], ["Sc", "3a", 0, 0, 0.7296], ["Ta", "3a", 0, 0, 0.5259], ["O", "9b", 0.0028, 0.3522, 0.7995], ["O", "9b", 0.0524, 0.6796, 0.2905]], "relaxed_in": "r²SCAN", "starting_structure": "a calculated one from the Alexandria database"}, "ground_state": {"method": "r²SCAN", "program": "dft", "energy_above_hull_meV_per_atom": 44, "band_gap_eV": 4.73, "band_gap_with_spin_orbit_eV": 4.67, "magnetic_order": "none"}, "notes_on_the_results": {"on_the_method": {"known_error": "In our tests on 35 oxides of early transition metals to which it gave over 4 eV, HSE06's gap was always wider than the measured one, mostly an edge of absorption, by 1.0 eV on average."}}, "run_times": {"this_property": ["HSE06 single point with band energies, 2 runs (10 atoms): 13 s (50 k-points, bands at 3 k-points) and 19 s (4×4×4 k-mesh, bands at 5 k-points) on 16 vCPUs (Intel Xeon).", "HSE06+SOC single point with band energies (10 atoms, 50 k-points, bands at 3 k-points): 2.1 min on 16 vCPUs (Intel Xeon).", "Together these used 43 vCPU-minutes."]}}